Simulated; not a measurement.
{"material": "amorphous SiO₂/largely crystalline HfO₂ with an oxide layer of Sn", "family": "dipole layers between amorphous silica and largely crystalline hafnia", "design": {"dopant": "Sn", "codopant": null, "share": 50}, "added_cations_1e14_per_cm2": {"Sn": 7.26}, "method": "Learned potentials made this structure. NEP89 quenched the two films, and PET-MAD relaxed them, and then, with every mass set to 25 u, melted the middle of the stack at 5000 K, held it at 3200 K for 4.5 ps, cooled it to 1400 K in 9 ps and then to 100 K, and relaxed it. r²SCAN at 500 eV (PAW, Γ point, dipole correction) then relaxed it for up to 12 steps, towards 0.12 eV/Å. Atoms tagged 0 stayed where the potentials put them, and those tagged 2 moved as one body. The undoped stacks' and crystalline oxides' values were calculated beforehand in the DFT code, with the same PAW files. A threshold shift is the vacuum step of a blank, which is the same stack with a layer of HfO₂, less this stack's.", "check_against_measurements": "This method missed its check: for six elements, differences between mean shifts were 0.32 V off, where 0.25 was allowed and predicting no change gives 0.44. That supports a large change's direction, and not its size. The other quantities are unchecked. No measured shift was compared for Sn.", "limits": "There is no silicon channel, gate metal or fixed charge, and the layer was put at the interface by hand. The potentials have no explicit long-range electrostatics. PET-MAD's energies favour large dipoles more than r²SCAN's do, so it probably exaggerates differences between layers. The slab's free faces can set its gap. The melt's height is fixed by an assumed volume for each oxide, which the added thickness mostly repeats.", "note": "This is one small glass. Its step scatters from glass to glass by 0.6 to 1.2 V, depending on the layer, so only the mean of many is a prediction. A state's shares are as the DFT code divides it among the atoms, and another division would give other shares.", "zero_of_the_shifts": "The blank only adds HfO₂ to HfO₂, which should shift nothing, yet its vacuum step lies 0.26 ± 0.05 V from that of the stack with no layer, for an unknown cause. So the zero of these shifts is unsure by about that much, and those from the blank were mostly more negative than the measured ones. This layer's mean shift is negative from the blank and positive from the stack with no layer, so the calculation doesn't show which way it moves a threshold.", "threshold_shift_of_all_cells_V": {"mean": -0.005, "standard_error": 0.066, "cells": 121, "mean_from_the_stack_with_no_layer": 0.246}, "r2SCAN": {"vacuum_step_hafnia_less_silica_eV": -1.851, "slab_gap_eV": 2.79, "highest_filled_state_shares": {"Si": 0.02, "O": 0.95, "Hf": 0.02, "Sn": 0.01}, "lowest_empty_state_shares": {"Si": 0.02, "O": 0.57, "Hf": 0.04, "Sn": 0.37}, "threshold_shift_V": -0.124, "largest_force_left_eV_per_angstrom": 0.098, "dopants": {"Sn": {"effective_coordination_number": 4.86, "oxygen_bond_angstrom": 2.008, "share_of_its_oxygens_on_Si": 0.32, "share_of_its_oxygens_on_Hf": 0.65}}, "Si_O_Si_bridges": 39, "oxygens_on_one_Si": 18, "O_O_bonds": 0}, "structure_from_the_learned_potentials": {"cell_angstrom": [10.5, 10.5, 29.0], "elements": "Si Si O O O Si O Si Si O O Si O O Si O O O O O O Si O O Si Si Si Si O O O Si O O O O Si O Si O O O O O Si O O O Si O O Si O Si O O Si O O O Si O Si O O O O O Si O Si O O O O Hf O Hf O Hf O O Hf O Hf Hf O O Hf O O O Hf O Hf O Hf O O O Hf O Hf O Hf Hf O Hf O O O O O O O O O O O O Hf O O O O Hf Hf O O Hf O O O Hf Hf Hf O Hf O O Hf O O O Sn O O O O O Sn Sn O Sn Sn O O Sn Sn O O O O O Sn O O O", "tags": "011011000100011110110110101111011001110111111100100100111010000011000100212111112222122221121212211111221112212111212121221212121222212221112211111111111111111111111111", "positions_angstrom": [[5.265, 9.789, 6.08], [7.534, 5.777, 9.131], [10.124, 6.77, 12.969], [4.364, 3.748, 6.485], [8.581, 5.23, 10.246], [9.821, 3.591, 14.798], [2.082, 4.79, 7.136], [4.171, 7.804, 8.094], [0.012, 1.104, 6.807], [3.056, 9.469, 11.796], [4.382, 6.175, 7.813], [0.307, 8.926, 5.816], [2.952, 1.602, 7.29], [0.219, 4.928, 15.156], [8.595, 9.364, 10.703], [7.948, 0.641, 16.137], [7.089, 6.418, 12.462], [5.263, 8.869, 7.458], [9.489, 2.753, 10.561], [8.442, 0.36, 10.078], [6.665, 4.502, 8.606], [3.537, 8.04, 11.168], [1.8, 2.932, 9.023], [0.81, 10.486, 5.919], [1.608, 2.405, 13.325], [8.231, 9.89, 6.053], [7.624, 9.582, 15.817], [6.431, 7.405, 11.398], [2.186, 6.661, 14.254], [1.684, 1.274, 12.159], [0.596, 0.721, 8.305], [8.302, 1.724, 10.961], [9.76, 2.632, 16.102], [3.448, 6.298, 5.444], [4.139, 8.991, 5.154], [7.13, 8.849, 11.178], [2.951, 0.545, 11.44], [6.929, 2.506, 10.55], [2.056, 1.378, 8.623], [2.44, 6.907, 11.377], [9.268, 8.338, 9.643], [7.976, 6.641, 15.472], [6.486, 6.745, 9.901], [2.437, 3.796, 12.775], [9.905, 4.287, 10.174], [4.257, 1.388, 11.926], [1.498, 8.148, 5.025], [10.365, 4.466, 8.612], [8.872, 10.377, 13.304], [6.758, 9.815, 5.394], [2.825, 8.132, 7.235], [5.972, 3.35, 9.54], [8.307, 6.558, 7.905], [2.994, 7.885, 5.628], [3.91, 8.19, 9.611], [2.786, 0.606, 9.822], [4.62, 3.75, 15.509], [8.932, 0.849, 6.444], [9.455, 9.471, 12.074], [9.318, 9.075, 5.126], [3.603, 5.219, 6.705], [0.397, 2.699, 6.697], [4.455, 2.186, 7.092], [5.073, 0.924, 6.255], [0.106, 2.893, 13.549], [0.554, 4.763, 11.156], [5.297, 2.321, 8.491], [10.45, 8.149, 7.234], [1.056, 3.74, 7.805], [4.911, 7.635, 11.92], [9.045, 8.014, 8.063], [8.076, 9.159, 7.486], [2.133, 5.777, 23.916], [4.819, 6.873, 17.973], [9.129, 5.777, 23.912], [6.309, 6.591, 16.441], [1.036, 5.043, 18.02], [4.023, 6.062, 19.752], [7.561, 4.796, 18.254], [7.231, 0.895, 19.881], [9.122, 2.968, 23.972], [2.128, 0.526, 23.922], [0.38, 1.818, 23.55], [0.384, 0.565, 21.966], [5.682, 8.673, 18.667], [9.135, 9.656, 22.452], [9.134, 0.528, 23.923], [0.379, 3.291, 22.163], [3.881, 7.067, 23.548], [5.09, 3.822, 13.958], [5.803, 4.657, 20.174], [5.63, 8.217, 23.975], [7.458, 6.12, 19.879], [5.626, 0.526, 23.908], [1.831, 8.964, 18.144], [7.388, 0.56, 21.966], [2.132, 4.404, 22.444], [9.335, 4.727, 20.168], [3.86, 4.341, 18.538], [7.344, 9.919, 18.592], [5.8, 3.563, 18.376], [5.506, 9.99, 20.324], [9.126, 4.402, 22.446], [7.367, 5.813, 21.966], [0.544, 6.221, 19.783], [3.712, 0.675, 19.77], [2.131, 1.973, 20.313], [5.624, 4.407, 22.448], [2.133, 2.969, 23.973], [5.691, 7.283, 20.24], [2.131, 8.219, 23.974], [1.606, 10.249, 16.49], [1.954, 9.922, 20.098], [5.351, 1.926, 19.588], [7.385, 8.537, 22.163], [9.171, 9.924, 20.372], [5.626, 5.775, 23.926], [10.475, 10.278, 18.267], [3.869, 0.558, 21.961], [5.003, 6.839, 15.0], [5.632, 9.648, 22.445], [5.623, 2.967, 23.973], [7.401, 7.396, 18.256], [3.882, 8.533, 22.155], [9.004, 1.957, 20.198], [3.876, 1.818, 23.542], [9.972, 0.562, 16.258], [3.878, 3.281, 22.147], [7.412, 2.264, 18.287], [7.38, 7.066, 23.55], [0.384, 8.537, 22.153], [0.385, 5.814, 21.961], [7.373, 3.287, 22.153], [0.269, 0.898, 19.958], [0.384, 7.071, 23.544], [2.132, 9.655, 22.446], [3.885, 5.81, 21.964], [1.731, 5.671, 16.164], [2.299, 1.953, 14.688], [9.173, 7.219, 20.114], [7.376, 1.82, 23.544], [9.136, 8.217, 23.975], [2.39, 7.246, 19.579], [3.95, 9.926, 14.903], [2.121, 3.376, 18.832], [4.897, 4.066, 10.562], [8.442, 4.13, 14.163], [0.268, 7.652, 18.271], [0.312, 2.483, 18.493], [9.043, 9.024, 16.527], [9.042, 8.708, 18.615], [1.309, 5.87, 12.57], [5.72, 4.531, 16.454], [3.51, 8.049, 14.995], [3.227, 0.883, 16.08], [2.955, 1.65, 17.99], [6.304, 8.814, 16.427], [8.503, 6.055, 13.721], [4.34, 3.313, 12.256], [3.15, 4.414, 15.809], [8.268, 1.221, 12.528], [3.882, 9.67, 18.258], [2.07, 4.774, 20.356], [7.751, 9.502, 14.161], [9.033, 3.378, 18.67], [2.426, 7.574, 16.646], [10.074, 0.223, 14.33], [4.739, 2.253, 16.157]]}, "structure_after_r2SCAN": {"cell_angstrom": [10.5, 10.5, 29.0], "elements": "Si Si O O O Si O Si Si O O Si O O Si O O O O O O Si O O Si Si Si Si O O O Si O O O O Si O Si O O O O O Si O O O Si O O Si O Si O O Si O O O Si O Si O O O O O Si O Si O O O O Hf O Hf O Hf O O Hf O Hf Hf O O Hf O O O Hf O Hf O Hf O O O Hf O Hf O Hf Hf O Hf O O O O O O O O O O O O Hf O O O O Hf Hf O O Hf O O O Hf Hf Hf O Hf O O Hf O O O Sn O O O O O Sn Sn O Sn Sn O O Sn Sn O O O O O Sn O O O", "tags": "011011000100011110110110101111011001110111111100100100111010000011000100212111112222122221121212211111221112212111212121221212121222212221112211111111111111111111111111", "positions_angstrom": [[5.265, 9.789, 6.08], [7.527, 5.784, 9.124], [10.272, 6.967, 12.911], [4.364, 3.748, 6.485], [8.577, 5.256, 10.244], [9.981, 3.752, 14.683], [2.082, 4.79, 7.136], [4.171, 7.804, 8.094], [0.012, 1.104, 6.807], [3.096, 9.494, 11.806], [4.382, 6.175, 7.813], [0.307, 8.926, 5.816], [2.952, 1.602, 7.29], [0.489, 5.043, 14.931], [8.625, 9.423, 10.643], [8.123, 0.822, 15.951], [7.152, 6.506, 12.433], [5.263, 8.869, 7.458], [9.504, 2.783, 10.51], [8.438, 0.41, 10.01], [6.665, 4.502, 8.606], [3.578, 8.079, 11.137], [1.801, 2.931, 9.024], [0.81, 10.486, 5.919], [1.698, 2.493, 13.242], [8.231, 9.89, 6.053], [7.792, 9.751, 15.697], [6.468, 7.471, 11.365], [2.382, 6.823, 14.104], [1.76, 1.324, 12.122], [0.596, 0.721, 8.305], [8.317, 1.767, 10.904], [9.906, 2.833, 16.021], [3.448, 6.298, 5.444], [4.139, 8.991, 5.154], [7.17, 8.911, 11.149], [3.012, 0.567, 11.411], [6.924, 2.539, 10.552], [2.056, 1.378, 8.623], [2.497, 6.921, 11.262], [9.288, 8.354, 9.629], [8.184, 6.828, 15.39], [6.493, 6.778, 9.886], [2.511, 3.876, 12.674], [9.906, 4.321, 10.168], [4.328, 1.409, 11.879], [1.498, 8.148, 5.025], [10.365, 4.466, 8.612], [9.013, 10.467, 13.202], [6.758, 9.815, 5.394], [2.825, 8.132, 7.235], [5.971, 3.358, 9.52], [8.307, 6.558, 7.905], [2.994, 7.885, 5.628], [3.957, 8.256, 9.595], [2.815, 0.604, 9.803], [4.808, 3.903, 15.384], [8.932, 0.849, 6.444], [9.552, 9.558, 11.964], [9.318, 9.075, 5.126], [3.603, 5.219, 6.705], [0.397, 2.699, 6.697], [4.455, 2.186, 7.092], [5.073, 0.924, 6.255], [0.187, 2.936, 13.473], [0.518, 4.804, 11.189], [5.297, 2.321, 8.491], [10.45, 8.149, 7.234], [1.056, 3.74, 7.805], [4.951, 7.697, 11.908], [9.045, 8.014, 8.063], [8.076, 9.159, 7.486], [2.329, 6.024, 23.745], [5.019, 7.068, 17.829], [9.325, 6.023, 23.742], [6.481, 6.77, 16.306], [1.231, 5.273, 17.845], [4.214, 6.28, 19.594], [7.741, 5.015, 18.097], [7.419, 1.123, 19.714], [9.318, 3.214, 23.801], [2.324, 0.773, 23.751], [0.576, 2.065, 23.379], [0.58, 0.811, 21.795], [5.867, 8.902, 18.505], [9.332, 9.902, 22.282], [9.33, 0.774, 23.753], [0.575, 3.538, 21.993], [4.077, 7.313, 23.377], [5.242, 3.922, 13.824], [5.995, 4.889, 20.012], [5.826, 8.463, 23.804], [7.637, 6.346, 19.718], [5.822, 0.773, 23.738], [2.028, 9.165, 17.984], [7.585, 0.806, 21.795], [2.328, 4.651, 22.274], [9.534, 4.945, 19.989], [4.058, 4.55, 18.387], [7.536, 10.139, 18.442], [5.99, 3.771, 18.218], [5.692, 10.224, 20.155], [9.322, 4.648, 22.275], [7.563, 6.06, 21.795], [0.732, 6.445, 19.622], [3.9, 0.906, 19.609], [2.341, 2.215, 20.169], [5.82, 4.653, 22.278], [2.329, 3.215, 23.802], [5.877, 7.518, 20.085], [2.327, 8.465, 23.803], [1.788, 10.414, 16.325], [2.148, 10.157, 19.92], [5.537, 2.147, 19.413], [7.581, 8.784, 21.992], [9.37, 10.159, 20.206], [5.822, 6.021, 23.756], [10.659, 10.512, 18.108], [4.065, 0.804, 21.79], [5.197, 7.04, 14.864], [5.828, 9.895, 22.274], [5.82, 3.213, 23.802], [7.586, 7.619, 18.109], [4.078, 8.78, 21.984], [9.192, 2.186, 20.02], [4.072, 2.064, 23.371], [10.136, 0.739, 16.104], [4.074, 3.528, 21.976], [7.606, 2.484, 18.126], [7.576, 7.313, 23.379], [0.58, 8.784, 21.982], [0.581, 6.061, 21.79], [7.57, 3.533, 21.983], [0.472, 1.14, 19.789], [0.58, 7.317, 23.373], [2.329, 9.901, 22.276], [4.081, 6.057, 21.793], [1.947, 5.862, 15.998], [2.454, 2.114, 14.599], [9.361, 7.438, 19.963], [7.572, 2.067, 23.373], [9.332, 8.463, 23.805], [2.585, 7.47, 19.407], [4.141, 10.114, 14.756], [2.316, 3.604, 18.672], [4.886, 4.103, 10.501], [8.61, 4.33, 14.082], [0.456, 7.88, 18.128], [0.511, 2.738, 18.37], [9.219, 9.224, 16.41], [9.23, 8.929, 18.481], [1.388, 5.942, 12.511], [5.917, 4.71, 16.29], [3.696, 8.237, 14.804], [3.415, 1.04, 15.964], [3.095, 1.845, 17.842], [6.468, 9.009, 16.316], [8.638, 6.245, 13.618], [4.403, 3.337, 12.197], [3.353, 4.586, 15.691], [8.348, 1.29, 12.47], [4.078, 9.907, 18.07], [2.266, 5.012, 20.185], [7.915, 9.582, 14.061], [9.223, 3.604, 18.488], [2.634, 7.766, 16.482], [10.238, 0.319, 14.199], [4.92, 2.425, 16.066]]}, "run_times": ["melt and quench of 2 cells with the learned potential PET-MAD, 64 runs (168 atoms): 2,210 to 6,397 s each on 4 vCPUs (AMD EPYC, Intel Xeon).", "r²SCAN relaxation, 126 runs (168 atoms): 108 to 1,826 s each on 16 vCPUs (AMD EPYC, Intel Xeon).", "HSE06 single point, 4 runs (168 atoms): 455 to 894 s each on 16 vCPUs (AMD EPYC, Intel Xeon)."]}